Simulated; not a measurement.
{"formula": "Mg2Ir2Ga", "space_group": "P4/mbm", "property": "orbital make-up of the electronic states", "method": {"name": "r²SCAN, with Löwdin's projections of the states", "program": "our DFT code", "known_error": "In our tests on 61 crystals, our DFT code and VASP agreed within 0.05 eV on a centre and 1 point on a share nine times in ten, but another choice of orbitals often changes a share by 10 to 60% of itself, and typically moves a centre by 0.1 eV, or by 0.3 for an early metal's d and 0.7 for a metal's p."}, "notes": ["Our DFT code projects the states on free atoms' orbitals, made orthogonal by Löwdin's method, and our own script averages over energy, so counts and shares are approximate.", "A shell's centre is the mean energy of the middle 80% of its filled states, over all its element's atoms, and its marks are the means around their 10% and 90% points. Its count includes its share of the bonds, so a formally empty shell has one too.", "Energies are from the Fermi level, and states are counted down to −12 eV, or −17 for Ga 4s and Ga 4p. A shell may have gaps between its marks, so its centre is a mean and needn't be a level. Weight in a distant band can pull a mark far out, and the centre too.", "Densities of states are of both spins, and are converged to about 5%, except beside narrow peaks and in dips. Those at the Fermi level are averaged over about 0.1 eV, so beside a steep edge they take in its tail.", "The rest of the states lies in shells that aren't named, such as most elements' outer s, or in no orbital, as between the atoms. Most metals' empty p shells aren't projected on, so their neighbours' counts and shares take in part of that weight.", "These states are calculated without spin–orbit coupling, which would split Ir 5d."], "values": {"filled_shells": {"Ir 5d": {"electrons_per_atom": 8.4, "centre_eV": -3.0, "lower_mark_eV": -4.8, "upper_mark_eV": -1.1}, "Ga 4s": {"electrons_per_atom": 1.3, "centre_eV": -7.51, "lower_mark_eV": -9.2, "upper_mark_eV": -3.8}, "Ga 4p": {"electrons_per_atom": 2.6, "centre_eV": -3.99, "lower_mark_eV": -6.5, "upper_mark_eV": -1.8}}, "states_at_the_fermi_level_per_eV_per_atom": 0.16, "mean_states_per_eV_per_atom_in_ranges_from_the_fermi_level": {"−1.5 to 0 eV": 0.49, "−0.3 to 0 eV": 0.13, "0 to 0.3 eV": 0.2, "0 to 1.5 eV": 0.37}, "shares_at_the_fermi_level_percent": {"Ir 5d": 45, "Ga 4p": 21, "the rest": 34}, "states_at_the_fermi_level_per_eV_per_atom_of_its_element": {"Ir 5d": 0.18, "Ga 4s": 0.003, "Ga 4p": 0.17}}, "structure": {"cell": {"a": 6.329, "c": 4.18}, "sites": [["Mg", "4g", 0.1647, 0.6647, 0], ["Ir", "4h", 0.36, 0.86, 0.5], ["Ga", "2b", 0, 0, 0.5]], "relaxed_in": "r²SCAN", "starting_structure": "a calculated one from the Open Quantum Materials Database"}, "ground_state": {"method": "r²SCAN", "program": "our DFT code", "energy_above_hull_meV_per_atom": 0, "magnetic_order": "none"}, "notes_on_the_results": {"notes": ["Within 1.5 eV of the Fermi level the density of states, per eV and atom and averaged over about 0.1 eV, is highest (0.90) at −0.85 eV. Within 1.5 eV of the Fermi level it is lowest (0.11) at −0.35 eV."]}, "run_times": {"this_property": ["Our DFT code, r²SCAN single point with density of states (10 atoms, 324 k-points, 1,936-point k-mesh for the density of states): 19 s on 16 vCPUs (AMD EPYC)."]}}